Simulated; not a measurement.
{"formula": "Tl2InGaBr4", "space_group": "P2/m", "property": "spin–orbit splittings at the band edges", "method": {"name": "r²SCAN with spin–orbit coupling", "program": "dft", "known_error": "In our tests on 11 semiconductors with no atom heavier than tellurium, r²SCAN's split-off energies were typically 5% under the measured ones (in Carrier and Wei, arXiv:cond-mat/0403409), while its gaps are usually too narrow, and its spin splittings have had only one test against measurement (Sakano et al., arXiv:1205.3005)."}, "notes": ["The bands, and so the gap, were made self-consistent with spin–orbit coupling, with no atom moved.", "The crystal has an inversion, which with time reversal keeps every level twofold, so no band's spins are split.", "Coordinates of k are in the reciprocal axes of the conventional cell.", "The remaining notes are on the crystal's structure and ground state.", "Without spin–orbit coupling, the gap in r²SCAN+rVV10 of a halide of Tl or Pb is typically about 10% too narrow.", "With spin–orbit coupling a gap in r²SCAN+rVV10 is usually too narrow, so it needn't be nearer the real one than the gap without."], "structure": {"cell": {"a": 7.932, "b": 4.586, "c": 7.981, "beta": 109.39}, "sites": [["Tl", "1a", 0, 0, 0], ["Tl", "1f", 0, 0.5, 0.5], ["In", "1e", 0.5, 0.5, 0], ["Ga", "1g", 0.5, 0, 0.5], ["Br", "2m", 0.2587, 0, 0.745], ["Br", "2n", 0.2636, 0.5, 0.2618]], "relaxed_in": "r²SCAN+rVV10", "starting_structure": "a calculated one from the Alexandria database"}, "values": {"r²SCAN_gap_without_the_coupling_eV": 1.5, "r²SCAN_gap_with_the_coupling_eV": 1.37, "valence_top_at": "zone-boundary point k = (0.5, 0.5, −0.5)", "conduction_bottom_at": "zone-boundary point k = (0.5, 0.5, −0.5)", "valence_spin_splitting_meV": 0, "valence_spin_splitting_coefficient_α_eV_Å": 0, "conduction_spin_splitting_meV": 0, "conduction_spin_splitting_coefficient_α_eV_Å": 0}, "ground_state": {"method": "r²SCAN+rVV10", "program": "dft", "energy_above_hull_meV_per_atom": 101, "magnetic_order": "none"}, "notes_on_the_results": {"notes": ["Without the coupling, neither edge is a threefold level that lies clear of the other bands, so no split-off energy is given."]}, "run_times": {"this_property": ["r²SCAN single point, 2 runs (8 atoms): 5 s (32 k-points) and 16 s (128 k-points) on 4 vCPUs (Intel Xeon).", "r²SCAN single point with band energies (8 atoms, 32 k-points, bands at 100 k-points): 5 s on 16 vCPUs (Intel Xeon).", "r²SCAN single point with band energies (8 atoms, 32 k-points, bands at 22 k-points): 12 s on 4 vCPUs (Intel Xeon).", "r²SCAN+SOC single point with band energies (8 atoms, 32 k-points, with a search for the band edges over many further k-points): 10 s on 16 vCPUs (Intel Xeon).", "Together these used 6.2 vCPU-minutes."]}}